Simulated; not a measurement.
{"formula": "Y6MgIn", "space_group": "P4/mmm", "property": "plasma frequency and Fermi velocity", "method": {"name": "r²SCAN", "program": "The DFT code and BoltzTraP2 26.3.1", "known_error": "In our tests on 28 metals, its plasma frequencies missed the measured ones by 13% in the median and were mostly too high, most of all in the magnets Fe and FeSn, at 1.7 and 2.6 times the measured."}, "notes": ["BoltzTraP2 interpolated the bands from 224 irreducible k-points. The sums over the Fermi surface are at 300 K, without spin–orbit coupling. The plasma frequency is Drude's, unscreened. All electrons are taken to have one mean free path λ, which isn't calculated. Correlations that make electrons heavier are left out.", "These are the figures of the magnetic order that is given, and can change much with that order."], "caution": "The crystal's structure or ground state is in some doubt; see the notes after the results.", "values": {"plasma_frequency_eV": 2.48, "rms_fermi_velocity_1e5_m_per_s": 2.77, "resistivity_times_mean_free_path_1e-16_ohm_m2": 24.4, "lowest_plasma_frequency_eV": 2.2, "highest_plasma_frequency_eV": 2.61, "resistivity_times_mean_free_path_along_best_axis_1e-16_ohm_m2": 22.0, "resistivity_times_mean_free_path_along_worst_axis_1e-16_ohm_m2": 31.6, "spin_polarisation_of_current_percent": 17}, "structure": {"cell": {"a": 4.908, "c": 9.928}, "sites": [["Y", "1a", 0, 0, 0], ["Y", "1b", 0, 0, 0.5], ["Y", "4i", 0, 0.5, 0.2548], ["Mg", "1c", 0.5, 0.5, 0], ["In", "1d", 0.5, 0.5, 0.5]], "relaxed_in": "r²SCAN", "starting_structure": "a calculated one from the Alexandria database"}, "ground_state": {"method": "r²SCAN", "program": "dft", "energy_above_hull_meV_per_atom": 61, "magnetic_order": "ferromagnetic", "kind_of_order_is_decided_in_this_method": false}, "notes_on_the_results": {"notes": ["The plasma frequency is 2.61 eV in the ab plane and 2.20 along c, with a root mean square of 2.48.", "The resistivity times λ is 22.0 × 10⁻¹⁶ Ω m² in the ab plane and 31.6 along c, with a harmonic mean of 24.4.", "The mean plasma frequency is 1.90 eV for the majority spin and 1.60 eV for the minority spin, which add in squares. In these sums the two spins have 0.65 and 0.27 states per eV and atom, with root-mean-square velocities of 2.52 and 3.31 × 10⁵ m/s. With one relaxation time, the current's spin polarisation is 17%, in favour of the majority spin.", "The remaining notes are on the crystal's structure and ground state.", "The magnetic order is undecided, since the lowest states are too close to rank with confidence. DFT often gives a metal weak moments that the real one lacks, so this one's may not be real."]}, "run_times": {"this_property": ["r²SCAN single point with band energies, 5 runs (8 atoms, 384 k-points, spin-polarised): from 18 s (bands at 40 k-points) to 32 s (bands at 320 k-points) on 16 vCPUs (AMD EPYC), summing to 2.1 min.", "BoltzTraP2, band interpolation and Boltzmann transport, 3 runs (8 atoms, 15 bands): from 6 s (40 irreducible k-points) to 9 s (105 irreducible k-points) on 4 vCPUs (AMD EPYC), summing to 22 s.", "Together these used 35 vCPU-minutes."]}}